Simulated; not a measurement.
{"formula": "Cr4Mn2Al3C3", "space_group": "C2/c", "property": "relaxed structure and formation energy", "method": {"name": "r²SCAN", "program": "dft", "known_error": "On magnetic metals in our tests, it missed measured formation enthalpies by 0.08 eV per atom and volumes by 2% on average. Its competing phases and elements may have used any of our builds. Put on one zero, their energies agreed within 0.13 meV per atom in nine of ten, but about one magnetic run in fifty ended in another state."}, "notes": ["A learned potential took the relaxation's first steps, and DFT finished it. No distortion of lower symmetry was looked for, except any that an order of spins or orbitals brings, so the crystal may be unstable against one.", "The hull is built from a list of measured and predicted phases of these elements, in the same method. Most of those were relaxed by a learned potential and then loosely by DFT, which in a few left the potential's cell as it was.", "In our tests the cohesive energies of 22 transition metals missed by 0.4 eV per atom on average, and a compound carries its elements' errors in proportion.", "The states at the Fermi level are averaged over about 0.1 eV.", "A label such as Cr1 counts that element's sites, in the structure's order.", "Our list of phases has no other structure of this formula, so none was compared.", "r²SCAN puts the magnetic metals Cr, Fe and Co too low in energy beside many of their compounds, so one that has been made can seem unstable, most of all where that element is among its competing phases. In our tests, the formation energies of CoSb, Co₂P, Zr₂Co, HfCo₂, FeGe, FeSi and Cr₃Si lay about 0.1 to 0.2 eV per atom above measured ones, but those of Pt's alloys with Cr or Fe (CrPt₃, FePt, FePt₃ and Fe₃Pt) lay about as far below.", "r²SCAN can give a metal moments that are too large, or that the real one lacks, and can choose the wrong order."], "values": {"formation_energy_eV_per_atom": -0.148, "energy_above_hull_meV_per_atom": 8, "cohesive_energy_eV_per_atom": 4.65, "band_gap_eV": 0.0, "states_at_fermi_level_per_eV_per_atom": 0.28, "unenhanced_sommerfeld_coefficient_mJ_per_K2_per_mol_of_atoms": 0.65, "density_g_per_cm3": 5.28, "volume_Å3_per_atom": 11.4, "magnetic_order": "antiferromagnetic", "kind_of_order_is_decided_in_this_method": true, "net_moment_μB_per_formula_unit": 0.0, "dimensions_of_bonding": 3, "is_polar": false, "nearest_neighbours_Å": {"Cr–C": 1.96, "Mn–C": 2.03, "Mn–Al": 2.63}, "neighbours": {"Cr1 and Cr2": "3 C at 1.96 to 2.00 Å, 3 Al at 2.67 to 2.69 Å, 5 Cr at 2.72 to 2.89 Å and 4 Mn at 2.79 to 2.89 Å", "Mn": "3 C (2 at 2.03 and 1 at 2.04 Å), 3 Al (1 at 2.63 and 2 at 2.64 Å), 8 Cr at 2.79 to 2.89 Å and 1 Mn at 2.87 Å", "Al1 and Al2": "2 Mn at 2.63 to 2.64 Å, 4 Cr at 2.67 to 2.69 Å and 6 Al at 2.83 to 2.94 Å [anticuboctahedron]", "C1 and C2": "4 Cr at 1.96 to 2.00 Å and 2 Mn at 2.03 to 2.04 Å [CCr₄Mn₂ octahedron, angles 86 to 94°]"}, "lowest_mixture_of_other_formulas": [{"formula": "Cr4Al", "space_group": "I4/m", "share_of_atoms": 0.417, "formation_energy_eV_per_atom": -0.113, "structure_is_from": "Alexandria"}, {"formula": "MnAl", "space_group": "P4/mmm", "share_of_atoms": 0.333, "formation_energy_eV_per_atom": -0.324, "structure_is_from": "the Materials Project"}, {"formula": "C", "share_of_atoms": 0.25}], "energy_above_that_mixture_meV_per_atom": 8}, "structure": {"cell": {"a": 8.586, "b": 4.982, "c": 13.114, "beta": 102.69}, "sites": [["Cr", "8f", 0.1111, 0.0866, 0.0842], ["Cr", "8f", 0.2238, 0.0822, 0.4159], ["Mn", "8f", 0.0518, 0.4174, 0.9079], ["Al", "4e", 0, 0.9248, 0.25], ["Al", "8f", 0.1708, 0.4129, 0.2501], ["C", "4c", 0.25, 0.25, 0], ["C", "8f", 0.083, 0.2508, 0.5]], "relaxed_in": "r²SCAN", "before_relaxation": {"source": "a calculated one from the Open Quantum Materials Database", "space_group": "C2/c", "cell": {"a": 8.545, "b": 4.916, "c": 13.007, "beta": 102.82}, "sites": [["Cr", "8f", 0.1112, 0.0849, 0.0836], ["Cr", "8f", 0.2224, 0.0837, 0.4163], ["Mn", "8f", 0.0533, 0.4164, 0.9112], ["Al", "4e", 0, 0.9244, 0.25], ["Al", "8f", 0.1688, 0.4177, 0.25], ["C", "4c", 0.25, 0.25, 0], ["C", "8f", 0.0827, 0.2521, 0.5]]}}, "notes_on_the_results": {"notes": ["Through its 3 C, each Cr shares edges with 2 Cr and 1 Mn, and corners with 5 Cr (Cr–C–Cr 92 to 180°) and 4 Mn. Through its 3 C, Mn shares edges with 2 Cr and 1 Mn, and corners with 8 Cr and 1 Mn (Mn–C–Mn 180°). That count leaves out Al.", "The formation energy is relative to antiferromagnetic bcc Cr, antiferromagnetic δ-Mn (lower in r²SCAN than its usual form), fcc Al and graphite."]}, "run_times": {"relaxation_and_ground_state": ["The learned potential PET-OMat, first guess at the structure, which DFT may not use (24 atoms): 9 s on 4 vCPUs (AMD EPYC).", "r²SCAN single point (24 atoms, 36 k-points, spin-polarised): 24 s on 4 vCPUs (AMD EPYC).", "r²SCAN single point, 77 runs: from 14 s to 4.2 min (both of those: 24 atoms, 192 k-points, spin-polarised, light settings) on 16 vCPUs (AMD EPYC), summing to 90 min.", "r²SCAN relaxation, 5 runs (24 atoms, spin-polarised): from 48 s (180 k-points, 6 steps) to 8.8 min (180 k-points, 13 steps) on 16 vCPUs (AMD EPYC), summing to 14 min.", "r²SCAN single point with band energies (24 atoms, 363 k-points, bands at 233 k-points, spin-polarised): 2.1 min on 16 vCPUs (AMD EPYC).", "Together these used 29 vCPU-hours."]}}